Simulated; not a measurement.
{"formula": "C4H9NaO7", "space_group": "P-1", "property": "large polarons", "method": {"name": "r²SCAN+rVV10, by Fröhlich's model and Feynman's solution of it, from the band masses, the Born charges and the vibrations at Γ, with the response to a field in r²SCAN", "program": "dft", "known_error": "In our tests on six simple semiconductors and halides, the electrons' coupling lay within 20% of the value that follows from measurements in five (listed by Devreese, arXiv:cond-mat/0004497) and was half of it in CuCl (whose measured phonon we took from memory), and holes, edges of d or f bands and compounds of Pb, Bi or Po weren't tested."}, "notes": ["Masses are in electron masses, at the polar phonons' energy from each band edge, and α is the Fröhlich coupling. The model leaves out short-range forces, which can trap a carrier whatever its α.", "Here k is in the reciprocal vectors of the cell that is given.", "The remaining notes are on the crystal's structure and ground state.", "The gap in r²SCAN+rVV10 is typically 20 to 30% too narrow, by our tests."], "structure": {"cell": {"a": 5.858, "b": 6.078, "c": 11.143, "alpha": 103.76, "beta": 91.23, "gamma": 99.19}, "sites": [["Na", "2i", 0.2465, 0.4596, 0.0691], ["H", "2i", 0.0928, 0.2479, 0.4947], ["H", "2i", 0.1761, 0.1637, 0.2309], ["H", "2i", 0.1832, 0.8993, 0.0473], ["H", "2i", 0.1801, 0.7894, 0.906], ["H", "2i", 0.2408, 0.3621, 0.8272], ["H", "2i", 0.3644, 0.1642, 0.8366], ["H", "2i", 0.4231, 0.6904, 0.3574], ["H", "2i", 0.432, 0.1593, 0.199], ["H", "2i", 0.4809, 0.2266, 0.4306], ["C", "2i", 0.0571, 0.6888, 0.3503], ["C", "2i", 0.1897, 0.8077, 0.6485], ["C", "2i", 0.2837, 0.7165, 0.4193], ["C", "2i", 0.3385, 0.7643, 0.5413], ["O", "2i", 0.0271, 0.2029, 0.3693], ["O", "2i", 0.0485, 0.6382, 0.2364], ["O", "2i", 0.131, 0.2847, 0.5908], ["O", "2i", 0.1421, 0.7533, 0.9843], ["O", "2i", 0.2781, 0.1572, 0.1621], ["O", "2i", 0.2881, 0.8525, 0.7548], ["O", "2i", 0.3773, 0.3293, 0.8676]], "relaxed_in": "r²SCAN+rVV10", "starting_structure": "a measured one from the Crystallography Open Database"}, "values": {"electron_frohlich_coupling": 7.53, "electron_polaron_binding_meV": null, "electron_polaron_mass_m_e": null, "hole_frohlich_coupling": null, "hole_polaron_binding_meV": null, "hole_polaron_mass_m_e": null, "mean_longitudinal_polar_phonon_meV": 54}, "ground_state": {"method": "r²SCAN+rVV10", "program": "dft", "energy_above_hull_meV_per_atom": 103, "magnetic_order": "none"}, "notes_on_the_results": {"notes": ["ε∞ is 2.33 and ε₀ is 4.14, and 1/ε∞ − 1/ε₀, as a mean over directions, is 0.187. The longitudinal polar modes that screen most lie between 15 and 211 meV. One mean stands for them only roughly.", "Electrons, at the zone-boundary point k = (0.5, 0, 0): the conductivity mass is 4.0, and α uses ⟨√m⟩² = 5.3. Summed over the polar modes, α is 7.53, and with a mean phonon of 56 meV the length √(ħ/2mω) is 3.6 Å. The polaron is bound by 502 meV, and its mass is 210. With the band's anisotropy, the coupling adds to the polaron's mass, to first order, as α = 10.44 would in a round band. By direction and band, the masses run from about 2.0 to 69 or more, so one mass stands for them only roughly. The polaron's binding and mass count as no value, since so strongly coupled a carrier may well trap itself and hop, which a large polaron's model doesn't describe.", "Holes, at the zone-boundary point k = (0, 0.5, −0.5): the conductivity mass is 95, and α uses ⟨√m⟩² = 47. Summed over the polar modes, α is 22.77, and with a mean phonon of 56 meV the length √(ħ/2mω) is 1.2 Å. The polaron is bound by 3210 meV, and its mass is 620000. With the band's anisotropy, the coupling adds to the polaron's mass, to first order, as α = 27.55 would in a round band. By direction and band, the masses run from about 18 to 200 or more, so one mass stands for them only roughly. The polaron's binding and mass are unsure, since so strongly coupled a carrier may well trap itself and hop, which a large polaron's model doesn't describe. The conductivity mass and the polaron's mass are unsure, since they depend on how the band is interpolated and averaged between the calculated directions. None of these numbers for the holes counts as a value, since their masses depend too much on how the band is interpolated between the calculated directions, and since in r²SCAN+rVV10 another valley at a point near k = (−0.49, 0.04, 0.51), or a flat stretch of the band, lies within 0.05 eV of their edge, and the model leaves that out.", "Each band within 0.12 eV of an edge is calculated out to 0.4 Å⁻¹ from it, and interpolated smoothly between the calculated directions. The conductivity mass is from the carriers' mean squared speed in those bands, by Boltzmann's weights. Their kT is set to two fifths of the phonons' energy, so that a parabolic band's current would be carried at that energy.", "For the coupling and the range of masses, a band is taken as a parabola in each direction, which understates α and the polaron's mass where it flattens further out. Where it doesn't reach the phonons' energy, the parabola is fitted where it comes nearest to that, and is rough. In the coupling, a split-off band counts by its Boltzmann factor at 300 K, or is left out if it's over 0.04 eV away and flat in some direction. A polaron's mass is the conductivity mass times the factor that Feynman's whole solution gives for the ellipsoid that best fits its band."]}, "run_times": {"this_property": ["r²SCAN+rVV10 finite-difference Γ-point phonons with their ground state (42 atoms, 30 k-points): 12 min on 16 vCPUs (Intel Xeon).", "r²SCAN DFPT permittivity and Born charges with their ground state (42 atoms, 30 k-points, further k-points of its own for the field's response): 44 s on 16 vCPUs (Intel Xeon).", "r²SCAN+rVV10 single point with band energies, 4 runs (42 atoms, 30 k-points): from 7 s (bands at 22 k-points) to 25 s (bands at 189 k-points) on 16 vCPUs (Intel Xeon), summing to 60 s.", "Together these used 3.5 vCPU-hours."]}}